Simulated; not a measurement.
{"formula": "Cd5(AsO4)3Cl", "space_group": "P6_3/m", "property": "electric field gradients and quadrupole couplings", "method": {"name": "r²SCAN", "program": "dft", "known_error": "In our tests on 74 crystals, 83 quadrupole couplings of various elements lay typically 10% from the measured ones, and within 25% four times in five, though small ones can be far off."}, "notes": ["The gradients are for atoms at rest. Vzz is the tensor's principal value of largest size. A coupling is the size of eQVzz/h, for the isotope's tabulated quadrupole moment Q (Stone, IAEA, INDC(NDS)-0833, 2021). A site's number counts its element's sites in the structure's order.", "The remaining notes are on the crystal's structure and ground state.", "The gap of an oxide of Zn, Cd, In or tetravalent Sn in r²SCAN is often half the real one."], "caution": "Some of these results are doubtful; see the notes after them.", "values": {"sites": {"Cd1": {"Vzz_1e21_V_per_m2": -5.0, "asymmetry": 0.0}, "Cd2": {"Vzz_1e21_V_per_m2": -6.44, "asymmetry": 0.86}, "As": {"Vzz_1e21_V_per_m2": -2.72, "asymmetry": 0.89, "isotope": "75As", "quadrupole_coupling_size_MHz": 20.5, "highest_NQR_line_MHz": 11.5}, "O1": {"Vzz_1e21_V_per_m2": 14.1, "asymmetry": 0.34, "isotope": "17O", "quadrupole_coupling_size_MHz": 8.72, "highest_NQR_line_MHz": 2.56}, "O2": {"Vzz_1e21_V_per_m2": 10.8, "asymmetry": 0.15, "isotope": "17O", "quadrupole_coupling_size_MHz": 6.7, "highest_NQR_line_MHz": 2.0}, "O3": {"Vzz_1e21_V_per_m2": 12.5, "asymmetry": 0.41, "isotope": "17O", "quadrupole_coupling_size_MHz": 7.73, "highest_NQR_line_MHz": 2.25}, "Cl": {"Vzz_1e21_V_per_m2": -14.0, "asymmetry": 0.0, "Vzz_axis": "along c", "isotope": "35Cl", "quadrupole_coupling_size_MHz": 27.7, "highest_NQR_line_MHz": 13.9}}}, "structure": {"cell": {"a": 10.099, "c": 6.534}, "sites": [["Cd", "4f", "1/3", "2/3", 0.0025], ["Cd", "6h", 0.2744, 0.0337, 0.25], ["As", "6h", 0.4062, 0.3815, 0.25], ["O", "6h", 0.1599, 0.643, 0.25], ["O", "6h", 0.539, 0.1407, 0.25], ["O", "12i", 0.0825, 0.3443, 0.5463], ["Cl", "2a", 0, 0, 0.25]], "relaxed_in": "r²SCAN", "starting_structure": "a calculated one from the Materials Cloud three-dimensional crystals database, as copied in the data set Massive Atomic Diversity"}, "ground_state": {"method": "r²SCAN", "program": "dft", "energy_above_hull_meV_per_atom": 0, "magnetic_order": "none"}, "notes_on_the_results": {"notes": ["By Löwdin's projections, Cl's p orbital along the axis of Vzz holds 1.99 electrons, and the two across it 1.85 each on average. These counts move charge from anions to cations, so they compare only between sites with like neighbours, and to about 0.03 electron. In our tests an imbalance of under 0.2 electron followed the gradient poorly.", "Where the asymmetry is near 1, Vzz's sign and axis say little."]}, "run_times": {"this_property": ["r²SCAN single point with electric field gradients (42 atoms, 96 k-points): 20 s on 16 vCPUs (AMD EPYC).", "r²SCAN single point (42 atoms, 96 k-points): 24 s on 16 vCPUs (AMD EPYC).", "Together these used 12 vCPU-minutes."]}}